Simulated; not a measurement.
{"formula": "Gd2H2I3Br", "space_group": "P3m1", "property": "effective masses", "method": {"name": "r²SCAN+rVV10 without spin–orbit coupling or phonons, as the bare bands' conductivity masses, averaged over each edge's carriers at 300 K", "program": "The DFT code and BoltzTraP2 26.3.1"}, "notes": ["A carrier's mass is the harmonic mean over directions.", "The distance to the next band is the least at one k-point, among the states within 0.1 eV of the edge.", "Spin–orbit coupling on its heavy atoms can change the masses markedly.", "The moments are held in their order, which a real crystal may have lost at 300 K. Another order, even of nearly the same energy, can halve or double a heavy mass.", "Values are capped at 50 mₑ. A heavier mass is only rough, and the interpolation's noise can make it far too light.", "The remaining notes are on the crystal's structure and ground state.", "The gap of a halide in r²SCAN+rVV10 is typically 25 to 35% too narrow, by our tests.", "With spin–orbit coupling a gap in r²SCAN+rVV10 is usually too narrow, so it needn't be nearer the real one than the gap without.", "r²SCAN+rVV10 can choose the wrong magnetic order, or give one to a crystal that really has none."], "caution": "Some of these results are doubtful; see the notes after them.", "values": {"electron_mass_mₑ": "over 50", "electron_masses_by_direction_mₑ": {"in the ab plane": "over 50", "along c": "over 50"}, "electron_density_of_states_mass_mₑ": 26, "effective_density_of_conduction_states_at_300_K_per_cm3": 3.4e+21, "distance_to_the_next_conduction_band_of_its_spin_eV": 0.01, "hole_mass_mₑ": 1.5, "hole_masses_by_direction_mₑ": {"in the ab plane": 1.3, "along c": 2.1}, "hole_density_of_states_mass_mₑ": 2.8, "effective_density_of_valence_states_at_300_K_per_cm3": 1.2e+20, "distance_to_the_next_valence_band_of_its_spin_eV": 0.14}, "structure": {"cell": {"a": 3.984, "c": 15.077}, "sites": [["Gd", "1a", 0, 0, 0], ["Gd", "1a", 0, 0, 0.4845], ["H", "1b", "1/3", "2/3", 0.4866], ["H", "1c", "2/3", "1/3", 0.9998], ["I", "1b", "1/3", "2/3", 0.1414], ["I", "1b", "1/3", "2/3", 0.8583], ["I", "1c", "2/3", "1/3", 0.6266], ["Br", "1c", "2/3", "1/3", 0.3606]], "relaxed_in": "r²SCAN+rVV10", "starting_structure": "a calculated one from the Open Quantum Materials Database"}, "ground_state": {"method": "r²SCAN+rVV10", "program": "dft", "energy_above_hull_meV_per_atom": 4, "magnetic_order": "antiferromagnetic"}, "notes_on_the_results": {"notes": ["Electrons: 100 mₑ in the ab plane and 3700 along c, with a harmonic mean of 150. Their density-of-states mass, with all bands and valleys, is 26.2 mₑ. At the edge's own wavevector, the next band of its spin lies 0.06 eV higher. Among the states within 0.1 eV of the edge, that vertical distance falls to about 0.01 eV.", "The conduction bottom is probably gadolinium's empty 4f level, as it chiefly was in 161 of the 162 similar crystals with such heavy electrons whose edges we analysed. The electrons' masses then depend strongly on where that level falls, and in one repeat a second code's was nearly three times as heavy.", "The magnetic cell is twice as large as the crystal's primitive cell. That folds the bands, so the next band can be the same one, brought from another wavevector."], "on_the_method": {"known_error": "We have no test on magnets or on bands as narrow as its electrons', whose masses depend strongly on the functional, and whose real carriers often hop as small polarons."}}, "run_times": {"this_property": ["r²SCAN+rVV10 single point with band energies, 6 runs (16 atoms, 144 k-points, spin-polarised): from 32 s (bands at 1 k-point) to 3.0 min (bands at 320 k-points) on 16 vCPUs, summing to 10 min.", "BoltzTraP2, band interpolation and Boltzmann transport (16 atoms, 44 bands, 444 irreducible k-points): 10 s on 4 vCPUs (Intel Xeon).", "Together these used 2.7 vCPU-hours."]}}